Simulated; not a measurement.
{"film": "amorphous In–Ga–Zn oxide (In:Ga:Zn = 2:1:2)", "defect": "one added H", "series": "Added H atoms in amorphous In–Ga–Zn oxide (In:Ga:Zn = 2:1:2), from site to site", "method": "Plane-wave PAW DFT in our DFT code, at the one k-point (¼, ¼, ¼) and at the film's own fixed lattice. r²SCAN found the structures, with the middle of a smooth cutoff at 330 eV in the searches and then at 540 eV. HSE06, DD-PBE0 and HISS are single points at those structures, at 510 eV. DD-PBE0 has 1/ε∞ = 0.265 of exact exchange, by the film's calculated ε∞, and HISS is a double range-separated hybrid. An even number of electrons was relaxed without spin, and then tested for a lower magnetic state in r²SCAN, but in the hybrids only at saddles with a narrow gap. \"HSE06, relaxed\" is no single point, but has each structure converged again in HSE06. At each charge DFT relaxed starting structures about the site, and for a full shell that stayed there a learned potential proposed more. The lowest form at the site was taken, which needn't be the lowest in the cell. Where hops were searched, it then settled, step by step, into any lower minimum that it reaches with its electrons kept, either over less than 0.2 eV or, if that minimum is no hop away, by a way no higher than its lowest hop. Values are for the settled form unless they say otherwise. H was searched throughout one sphere, of radius 3.5 Å about an O, so its forms lie at different places. At +1 it's a hydroxyl. At −1 it was searched as H⁻ on metal, and separately as a hydroxyl beside two electrons that metals trap within 4.2 Å of the H, and a level takes the lower of those in each method unless it says otherwise. That second search mostly began by drawing two metals together as the O between them made way. It had no learned potential, hops or settling, so how fast its form arises is unknown, and charge 0 wasn't started from it. A hop moves an O or H by over 1.5 Å to another site, or changes what an H is bonded to. It keeps any trapped electrons at every minimum and saddle on its way, and in r²SCAN has a barrier back of at least 0.15 eV. Its barrier is r²SCAN's highest saddle over the start, with no zero-point energy or correction for images. Where it has several, those within 0.1 eV of that one were tested too, and some lower ones, as where its prefactor is large. Its rate adds the waiting time over any of them that lengthens the wait by a quarter or more in some method. An untested one may still be the slowest. A rate is along that one way, and counts no time in any minimum but the start. A hop's end may fall further. A single hop may be undone, so these aren't the activation energies of diffusion. Climbing-image nudged elastic bands (NEBs) ran towards the likeliest neighbouring minima. A saddle was sought at each hump, and any that converged was relaxed down both sides, until saddles, or NEBs with no hump, joined the two ends, or a few rounds had run. The lowest hops found are given, with each sort of end in turn. Rates are from harmonic transition-state theory with quantum modes and no thermal expansion, times Skodje and Truhlar's tunnelling factor for a parabolic barrier. A prefactor is one saddle's rate divided by exp(−barrier/kT), so it includes the zero-point energy, which the barrier leaves out. Every method's rate has r²SCAN's prefactor, in which any other mode within 15 cm⁻¹ of zero counts as 15. The modes are the whole cell's, at the lower cutoff. Structures and charges are r²SCAN's. In, Ga and Zn count as bonded to O within 2.65, 2.35 and 2.5 Å, and to H within 2.45, 2.2 and 2.25. A bond to O is broken or made if it passes that by 0.15 Å on both sides. Coordinates are in Å from the O, the vacant site, the H or the middle of two H.", "film's_making": "The film is modelled by 7 cubic, periodic and stoichiometric cells of 161 atoms, with no surface and no hydrogen of their own. A learned potential cooled each from a melt, at 10 K/ps from 1,900 to 700 K, at no pressure. 1 more of this film's cells was dropped for beginning to crystallise. r²SCAN relaxed the cells to zero pressure, though a cube keeps a shear stress of about 1 GPa, and aged them: it put a vacancy (neutral, and +2) or a proton at each O, or a hydride beside each metal atom, relaxed, undid that and relaxed again, and kept any form that was over 0.04 eV lower with no O–O or metal–metal bond. A wider search can still find lower ones. A sputtered or ALD film isn't made so, and its structure may differ.", "known_errors": "At 34 sites r²SCAN's search was repeated with twice the effort and another seed. Of their 50 lowest barriers, 37 stayed within 0.05 eV. The rest moved by a median of 24%, and three several-fold, mostly as the defect began in another form. At the full cutoff and with opposite finite differences, 12 hops' r²SCAN prefactors moved by 0.08 of a decade (root mean square; 20%), but the harmonic approximation itself wasn't tested. Converged again in cells eight times as large, in r²SCAN at the lower cutoff, 61 barriers moved by 0.10 eV (root mean square; 12% of their mean), and most where the defect rearranges the film widely. Nine more had saddles whose filled level lay over r²SCAN's conduction edge or within 0.3 eV of it, and at least four of those ionised. Even with their electrons kept at the defect, the nine fell by 25% on average (17% in HSE06 at those structures), and two by over 75%. At the same structures, 31 r²SCAN barriers differed in VASP by 0.05 eV (root mean square; 6%). Against the RPA at the same structures, 36 barriers of defects with H were on average 12% lower in r²SCAN, and 7 to 8% in HSE06 and DD-PBE0, while HISS's scattered by 12%. For 24 of bare vacancies, the root mean square difference was 5% in HSE06 and DD-PBE0, 10% in r²SCAN and 14% in HISS. ", "lab_check": "We found no measurement of single hops in a film, or of H⁻'s, so only H⁺'s long-range diffusion was tested. For H⁺ in crystalline In₂O₃, HSE06's diffusivity at 450 °C was 6 times the measured one, within our bar of 30 times, but its activation energy was 44% (0.21 eV) too high, which misses our bar of 25%. In amorphous InGaZnO₄, HSE06's diffusivity (a geometric mean of eight cells) was off from four measured ones by a factor of 12 (from the logarithms' root mean square), within the bar of 30, being about 12 times too low at 100 °C and 19 times too high at 400. Its activation energy was 54% (0.44 eV) over the slope through those four, which misses the bar of 25%, and the other methods' were 46 to 68% over. The search was widened after the first comparison, in which HSE06 had a factor of 14 and 61%. The four are from one study, by way of a later paper's figure, of films rich in H whose ratio we took to be 1:1:1, and don't lie on one line: deuterium's slope up to 200 °C is 0.89 eV, and H's from 300 °C is 1.29. In crystalline ZnO, where we set no bar as measured slopes disagree, HSE06's diffusivity at 300 °C was about 85 times two measured ones, which traps may lower. Models of films' anneals and transistors' drift that were built on like calculations have missed their tests against measurements.", "cell": {"atoms": "In28 Ga14 Zn28 O91", "side_Å": 12.82, "film's_density_g/cm³": 6.03}, "site": "cell 6, site 78, an O that was chosen at random, apart from its cell's others", "charges": [{"charge": "+1", "start": {"hydrogen_is": "a hydroxyl", "hydrogen": [{"nearest_O_Å": 0.97, "next_O_Å": 2.46, "between_those_O_Å": 3.28, "nearest_O's_metals": "Zn at 2.07 Å (4 O), In at 2.27 Å (6 O), In at 2.37 Å (6 O)", "Bader_charge_e": 0.57}]}, "search": "18 relaxations at neighbouring places, 25 NEBs and 43 saddles", "hops": [{"hop": "the proton moves to another O", "saddles_on_the_way": 1, "H_moves_Å": [1.42], "film's_change": {"furthest_move": "O by 0.23 Å"}, "saddle": {"its_unstable_mode_moves_most": "H", "hydrogen": [{"nearest_O_Å": 1.202, "next_O_Å": 1.3, "between_those_O_Å": 2.5, "nearest_O's_metals": "Ga at 1.93 Å (4 O), Zn at 2.03 Å (5 O), In at 2.18 Å (6 O)", "Bader_charge_e": 0.61}], "atoms_within_3.5_Å_of_the_moving_H_xyz": "H 0.00 0.00 0.00; O -0.74 -0.94 -0.11; O 0.83 1.00 0.11; Zn 0.34 1.47 -1.73; O -1.62 1.29 -1.34; In -1.27 -0.83 2.00; In 2.65 -0.16 -0.27; Ga 0.08 -2.68 -0.34; Zn -2.42 -0.61 -1.19; O 1.81 -2.15 -0.25; O 0.71 -0.80 2.68; O -2.29 0.96 1.77; O 2.16 0.33 -2.32; Zn -2.41 2.25 0.27; In 0.60 3.06 1.27", "imaginary_wavenumber_cm⁻¹": 1015}, "end": {"hydrogen_is": "a hydroxyl", "hydrogen": [{"nearest_O_Å": 0.981, "next_O_Å": 2.12, "between_those_O_Å": 3.07, "nearest_O's_metals": "Ga at 1.98 Å (4 O), Zn at 2.05 Å (5 O), In at 2.24 Å (6 O)", "Bader_charge_e": 0.6}]}, "end_over_the_start_eV": {"r²SCAN": 0.32, "HSE06": 0.35, "DD-PBE0": 0.35, "HISS": 0.39, "HSE06, relaxed": 0.34}, "barrier_eV": {"r²SCAN": 0.52, "HSE06": 0.54, "DD-PBE0": 0.55, "HISS": 0.62, "HSE06, relaxed": 0.54}, "barrier's_range_across_methods": {"eV": 0.1, "percent_of_their_mean": 19}, "zero-point_change_eV": -0.11, "rates": {"100 °C": {"prefactor_THz": 750.0, "log10_of_the_rate_per_second": {"r²SCAN": 7.9, "HSE06": 7.6, "DD-PBE0": 7.4, "HISS": 6.5, "HSE06, relaxed": 7.5}, "range_in_decades": 1.4, "H's_rate_over_D's": 4.4}, "250 °C": {"prefactor_THz": 220.0, "log10_of_the_rate_per_second": {"r²SCAN": 9.4, "HSE06": 9.1, "DD-PBE0": 9.0, "HISS": 8.4, "HSE06, relaxed": 9.1}, "range_in_decades": 1.0, "H's_rate_over_D's": 3.0}, "400 °C": {"prefactor_THz": 120.0, "log10_of_the_rate_per_second": {"r²SCAN": 10.2, "HSE06": 10.0, "DD-PBE0": 9.9, "HISS": 9.4, "HSE06, relaxed": 10.0}, "range_in_decades": 0.8, "H's_rate_over_D's": 2.4}}}, {"hop": "the proton moves to another O", "saddles_on_the_way": 2, "at_the_highest": "a rearrangement on the way", "H_moves_Å": [2.56], "film's_change": {"furthest_move": "In by 1.30 Å", "move_over_0.5_Å": "1 In, 1 Zn and 1 O", "bonds_broken": "2 In–O, 1 Ga–O and 1 Zn–O", "bonds_made": "1 In–O and 1 Zn–O"}, "saddle": {"its_unstable_mode_moves_most": "In", "hydrogen": [{"nearest_O_Å": 0.988, "next_O_Å": 1.72, "between_those_O_Å": 2.7, "nearest_O's_metals": "Zn at 2.08 Å (5 O), In at 2.13 Å (4 O), In at 2.21 Å (5 O)", "Bader_charge_e": 0.61}], "atoms_within_3.5_Å_of_the_moving_H_xyz": "H 0.00 0.00 0.00; O -0.85 -0.37 0.35; O 1.54 0.68 -0.35; Zn 0.63 1.95 0.88; In 0.81 0.31 -2.36; Zn -0.53 -2.42 0.49; O -0.86 1.63 -1.82; In -2.69 0.18 -0.57; In -1.23 0.01 2.49; O 1.53 -2.40 0.29; O 0.03 -1.68 -2.37; O 0.69 1.02 2.64; O -1.21 2.64 1.04; In 3.04 -0.85 -0.13; O -1.35 -2.15 2.29", "imaginary_wavenumber_cm⁻¹": 80}, "end": {"hydrogen_is": "a hydroxyl", "hydrogen": [{"nearest_O_Å": 0.992, "next_O_Å": 1.71, "between_those_O_Å": 2.69, "nearest_O's_metals": "Zn at 2.10 Å (5 O), In at 2.14 Å (4 O), In at 2.22 Å (5 O)", "Bader_charge_e": 0.61}]}, "end_over_the_start_eV": {"r²SCAN": 0.61, "HSE06": 0.61, "DD-PBE0": 0.61, "HISS": 0.63, "HSE06, relaxed": 0.61}, "barrier_eV": {"r²SCAN": 0.8, "HSE06": 0.89, "DD-PBE0": 0.9, "HISS": 0.99, "HSE06, relaxed": 0.89}, "barrier's_range_across_methods": {"eV": 0.19, "percent_of_their_mean": 22}, "zero-point_change_eV": -0.03, "rates": {"100 °C": {"prefactor_THz": 15.0, "log10_of_the_rate_per_second": {"r²SCAN": 2.4, "HSE06": 1.1, "DD-PBE0": 1.0, "HISS": -0.2, "HSE06, relaxed": 1.1}, "range_in_decades": 2.6, "H's_rate_over_D's": 1.1}, "250 °C": {"prefactor_THz": 13.0, "log10_of_the_rate_per_second": {"r²SCAN": 5.4, "HSE06": 4.5, "DD-PBE0": 4.4, "HISS": 3.5, "HSE06, relaxed": 4.5}, "range_in_decades": 1.9, "H's_rate_over_D's": 1.1}, "400 °C": {"prefactor_THz": 12.0, "log10_of_the_rate_per_second": {"r²SCAN": 7.1, "HSE06": 6.4, "DD-PBE0": 6.3, "HISS": 5.6, "HSE06, relaxed": 6.4}, "range_in_decades": 1.4, "H's_rate_over_D's": 1.1}}}, {"hop": "the proton moves to another O", "saddles_on_the_way": 1, "H_moves_Å": [1.99], "film's_change": {"furthest_move": "Zn by 0.47 Å", "bonds_broken": "1 Zn–O"}, "saddle": {"its_unstable_mode_moves_most": "H", "hydrogen": [{"nearest_O_Å": 1.207, "next_O_Å": 1.28, "between_those_O_Å": 2.46, "nearest_O's_metals": "Ga at 1.93 Å (4 O), Zn at 2.11 Å (4 O), Zn at 2.28 Å (5 O), Zn at 2.33 Å (4 O)", "Bader_charge_e": 0.61}], "atoms_within_3.5_Å_of_the_moving_H_xyz": "H 0.00 0.00 0.00; O -1.01 0.10 -0.65; O 1.20 0.13 0.41; Zn 1.10 0.41 -1.59; Zn -2.05 1.23 0.80; O -0.75 -2.60 0.40; In 1.09 2.03 1.71; Zn -2.09 -1.91 -0.75; O -1.97 -0.13 2.23; Ga -1.76 0.53 -2.37; In -0.86 -1.86 2.35; O -0.92 2.62 1.41; In 2.88 -1.35 0.23; O 0.72 2.15 -2.27; O 2.67 -0.76 -1.87", "imaginary_wavenumber_cm⁻¹": 1102}, "end": {"hydrogen_is": "a hydroxyl", "hydrogen": [{"nearest_O_Å": 0.996, "next_O_Å": 1.71, "between_those_O_Å": 2.7, "nearest_O's_metals": "Ga at 1.93 Å (4 O), Zn at 2.07 Å (4 O), Zn at 2.17 Å (4 O)", "Bader_charge_e": 0.62}]}, "end_over_the_start_eV": {"r²SCAN": 0.26, "HSE06": 0.31, "DD-PBE0": 0.31, "HISS": 0.33, "HSE06, relaxed": 0.32}, "barrier_eV": {"r²SCAN": 0.85, "HSE06": 0.9, "DD-PBE0": 0.92, "HISS": 1.0, "HSE06, relaxed": 0.91}, "barrier's_range_across_methods": {"eV": 0.16, "percent_of_their_mean": 17}, "zero-point_change_eV": -0.14, "rates": {"100 °C": {"prefactor_THz": 2600.0, "log10_of_the_rate_per_second": {"r²SCAN": 4.0, "HSE06": 3.2, "DD-PBE0": 3.0, "HISS": 1.8, "HSE06, relaxed": 3.1}, "range_in_decades": 2.1, "H's_rate_over_D's": 6.1}, "250 °C": {"prefactor_THz": 550.0, "log10_of_the_rate_per_second": {"r²SCAN": 6.6, "HSE06": 6.0, "DD-PBE0": 5.9, "HISS": 5.1, "HSE06, relaxed": 6.0}, "range_in_decades": 1.5, "H's_rate_over_D's": 3.4}, "400 °C": {"prefactor_THz": 260.0, "log10_of_the_rate_per_second": {"r²SCAN": 8.1, "HSE06": 7.6, "DD-PBE0": 7.5, "HISS": 6.9, "HSE06, relaxed": 7.6}, "range_in_decades": 1.2, "H's_rate_over_D's": 2.6}}}]}, {"charge": "−1", "start": {"hydrogen_is": "H on metal", "hydrogen": [{"nearest_O_Å": 2.739, "its_metals": "Zn at 1.57 Å (4 O)", "Bader_charge_e": -0.38}]}, "search": "22 relaxations at neighbouring places, 15 NEBs and 17 saddles", "ionising": "It can give electrons to the conduction band, as it becomes a hydroxyl. In r²SCAN the lowest such way found has its top 1.26 eV over the start. That is only an upper bound, and has no rate, since the band lies well over its true edge at this k-point.", "hops": [{"hop": "H moves among the metals", "saddles_on_the_way": 1, "H_moves_Å": [4.1], "film's_change": {"furthest_move": "O by 0.63 Å", "move_over_0.5_Å": "1 O", "bonds_broken": "1 In–O"}, "saddle": {"its_unstable_mode_moves_most": "H", "hydrogen": [{"nearest_O_Å": 2.276, "its_metals": "Zn at 1.65 Å (3 O), In at 2.05 Å (5 O)", "Bader_charge_e": -0.41}], "atoms_within_3.5_Å_of_the_moving_H_xyz": "H 0.00 0.00 0.00; Zn 0.33 0.47 -1.55; In -0.76 0.77 1.73; O -1.55 1.66 -0.02; Zn 2.17 -0.59 0.47; O 1.44 -1.20 -1.34; O 1.11 -0.82 2.07; O -1.62 -1.19 2.01; O 1.27 2.20 -1.31; Ga 0.32 -2.72 -1.23; Zn -0.54 2.98 -0.90; O 3.16 1.16 0.48", "imaginary_wavenumber_cm⁻¹": 202}, "end": {"hydrogen_is": "H on metal", "hydrogen": [{"nearest_O_Å": 2.523, "its_metals": "In at 1.77 Å (4 O), Zn at 1.87 Å (4 O)", "Bader_charge_e": -0.4}]}, "end_over_the_start_eV": {"r²SCAN": 0.4, "HSE06": 0.32, "DD-PBE0": 0.32, "HISS": 0.32, "HSE06, relaxed": 0.32}, "barrier_eV": {"r²SCAN": 0.82, "HSE06": 0.79, "DD-PBE0": 0.79, "HISS": 0.78, "HSE06, relaxed": 0.79}, "barrier's_range_across_methods": {"eV": 0.04, "percent_of_their_mean": 5}, "zero-point_change_eV": 0.02, "rates": {"100 °C": {"prefactor_THz": 2.7, "log10_of_the_rate_per_second": {"r²SCAN": 1.3, "HSE06": 1.8, "DD-PBE0": 1.8, "HISS": 1.9, "HSE06, relaxed": 1.7}, "range_in_decades": 0.6, "H's_rate_over_D's": 1.1}, "250 °C": {"prefactor_THz": 3.1, "log10_of_the_rate_per_second": {"r²SCAN": 4.5, "HSE06": 4.9, "DD-PBE0": 4.9, "HISS": 5.0, "HSE06, relaxed": 4.9}, "range_in_decades": 0.4, "H's_rate_over_D's": 1.2}, "400 °C": {"prefactor_THz": 3.3, "log10_of_the_rate_per_second": {"r²SCAN": 6.3, "HSE06": 6.6, "DD-PBE0": 6.6, "HISS": 6.7, "HSE06, relaxed": 6.6}, "range_in_decades": 0.3, "H's_rate_over_D's": 1.2}}}, {"hop": "H moves among the metals", "saddles_on_the_way": 1, "H_moves_Å": [3.04], "film's_change": {"furthest_move": "O by 1.41 Å", "move_over_0.5_Å": "2 O and 1 Zn", "bonds_broken": "1 Zn–O"}, "saddle": {"its_unstable_mode_moves_most": "H", "hydrogen": [{"nearest_O_Å": 2.218, "its_metals": "Zn at 1.79 Å (4 O), Zn at 2.02 Å (4 O), In at 2.19 Å (5 O)", "Bader_charge_e": -0.43}], "atoms_within_3.5_Å_of_the_moving_H_xyz": "H 0.00 0.00 0.00; Zn 1.49 0.85 0.53; Zn -0.71 0.18 1.88; In -1.07 1.58 -1.08; O 1.17 -1.02 1.59; O -1.01 2.01 1.04; O 1.10 1.99 -1.08; O -2.52 0.11 -0.73; Zn 2.27 -1.56 0.01; O 2.50 -0.95 -1.96; O 3.37 0.10 0.22; O -0.63 1.20 -3.11; In 1.49 1.02 -2.96", "imaginary_wavenumber_cm⁻¹": 157}, "end": {"hydrogen_is": "H on metal", "hydrogen": [{"nearest_O_Å": 2.467, "its_metals": "Zn at 1.63 Å (3 O), Zn at 1.77 Å (4 O)", "Bader_charge_e": -0.4}]}, "end_over_the_start_eV": {"r²SCAN": 0.65, "HSE06": 0.64, "DD-PBE0": 0.62, "HISS": 0.57, "HSE06, relaxed": 0.64}, "barrier_eV": {"r²SCAN": 1.16, "HSE06": 1.12, "DD-PBE0": 1.13, "HISS": 1.2, "HSE06, relaxed": 1.13}, "barrier's_range_across_methods": {"eV": 0.08, "percent_of_their_mean": 7}, "zero-point_change_eV": -0.02, "rates": {"100 °C": {"prefactor_THz": 3.8, "log10_of_the_rate_per_second": {"r²SCAN": -3.1, "HSE06": -2.5, "DD-PBE0": -2.6, "HISS": -3.6, "HSE06, relaxed": -2.7}, "range_in_decades": 1.1, "H's_rate_over_D's": 1.2}, "250 °C": {"prefactor_THz": 3.3, "log10_of_the_rate_per_second": {"r²SCAN": 1.3, "HSE06": 1.7, "DD-PBE0": 1.7, "HISS": 0.9, "HSE06, relaxed": 1.6}, "range_in_decades": 0.8, "H's_rate_over_D's": 1.2}, "400 °C": {"prefactor_THz": 3.0, "log10_of_the_rate_per_second": {"r²SCAN": 3.8, "HSE06": 4.1, "DD-PBE0": 4.1, "HISS": 3.5, "HSE06, relaxed": 4.0}, "range_in_decades": 0.6, "H's_rate_over_D's": 1.1}}}]}], "note_on_the_runs": "A run of rough relaxations has up to four, with the time of all and the steps of the longest.", "run_times": ["rough r²SCAN relaxations of a search, in our DFT code, 11 runs (162 atoms): 115 to 633 s each on 8 vCPUs (AMD EPYC).", "rough r²SCAN bands, with their saddles and descents, in our DFT code, 40 runs (162 atoms): 117 to 1,980 s each on 8 vCPUs (AMD EPYC, Intel Xeon).", "r²SCAN saddle search and single point, in our DFT code, 6 runs (162 atoms): 249 to 498 s each on 8 vCPUs (AMD EPYC).", "single points in HSE06, DD-PBE0, HISS, with the search for lower states, in our DFT code (162 atoms): 38 s on one H100.", "HSE06 saddle search and single point, in our DFT code, 5 runs (162 atoms): 26 to 32 s each on one H200.", "r²SCAN relaxation and single point, in our DFT code, 5 runs (162 atoms): 205 to 259 s each on 8 vCPUs (AMD EPYC).", "single points in HSE06, DD-PBE0, HISS, with the search for lower states, in our DFT code, 9 runs (162 atoms): 38 to 71 s each on one H200.", "HSE06 relaxation and single point, in our DFT code, 5 runs (162 atoms): 20 to 32 s each on one H200.", "the whole cell's rough r²SCAN force constants, by finite differences, in our DFT code, 7 runs (162 atoms): 151 to 182 s each on one H200."]}